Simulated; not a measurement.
{"formula": "K2SO4", "space_group": "Pnma", "property": "spin–orbit splittings at the band edges", "method": {"name": "r²SCAN with spin–orbit coupling", "program": "dft", "known_error": "In our tests on 11 semiconductors with no atom heavier than tellurium, r²SCAN's split-off energies were typically 5% under the measured ones (in Carrier and Wei, arXiv:cond-mat/0403409), while its gaps are usually too narrow, and its spin splittings have had only one test against measurement (Sakano et al., arXiv:1205.3005)."}, "notes": ["The bands, and so the gap, were made self-consistent with spin–orbit coupling, with no atom moved.", "The crystal has an inversion, which with time reversal keeps every level twofold, so no band's spins are split.", "The remaining notes are on the crystal's structure and ground state.", "The gap in r²SCAN is typically 20 to 30% too narrow, by our tests."], "caution": "The crystal's structure or ground state is in some doubt; see the notes after the results.", "structure": {"cell": {"a": 7.459, "b": 5.74, "c": 10.038}, "sites": [["K", "4c", 0.0115, 0.25, 0.2013], ["K", "4c", 0.3295, 0.25, 0.9105], ["S", "4c", 0.2672, 0.25, 0.58], ["O", "4c", 0.2013, 0.25, 0.4399], ["O", "4c", 0.4652, 0.25, 0.5834], ["O", "8d", 0.1976, 0.0388, 0.6482]], "relaxed_in": "r²SCAN", "starting_structure": "a measured one from the Crystallography Open Database"}, "values": {"r²SCAN_gap_without_the_coupling_eV": 6.29, "r²SCAN_gap_with_the_coupling_eV": 6.29, "valence_top_at": "Γ", "conduction_bottom_at": "Γ", "valence_spin_splitting_meV": 0, "valence_spin_splitting_coefficient_α_eV_Å": 0, "conduction_spin_splitting_meV": 0, "conduction_spin_splitting_coefficient_α_eV_Å": 0}, "ground_state": {"method": "r²SCAN", "program": "dft", "energy_above_hull_meV_per_atom": 0, "magnetic_order": "none"}, "notes_on_the_results": {"notes": ["Without the coupling, neither edge is a threefold level that lies clear of the other bands, so no split-off energy is given.", "The remaining notes are on the crystal's structure and ground state.", "Learned potentials relaxed some other structures of this formula and put them higher, and DFT didn't calculate them, so one may still be lower."]}, "run_times": {"this_property": ["r²SCAN+SOC single point with band energies (28 atoms, 24 k-points, with a search for the band edges over many further k-points): 26 s on 16 vCPUs (AMD EPYC)."]}}